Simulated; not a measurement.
{"material": "amorphous B₇₂Si₂₀C₈ at 2.234 g/cm³", "nominal_atomic_percent": {"B": 72.0, "C": 8.0, "Si": 20.0}, "how_its_cells_were_made": "Learned potentials (NEPs) cooled 6 melts of about 100 atoms (starting temperature 2700 to 2900 K) at 5.9 to 6.3 K/ps, at the stated density. Of several coolings of each, the amorphous one of lowest energy was annealed by the learned potential PET-MAD. The amorphous ones were 6 from NEP89. VASP, in r²SCAN+rVV10 without spin, then relaxed each glass's atoms at 0 K. Springs hindered gas molecules from forming while it was hot. The density is an input. So fast a quench leaves far more dangling bonds than a real film has, and the composition may really crystallise or unmix.", "cells": 6, "density": {"method": "It's an input.", "g_per_cm3": 2.23}, "pressure": {"method": "The static pressure at that density, in r²SCAN+rVV10 by our DFT code.", "known_error": "It was within 1.5 GPa of VASP's in 19 films. It depends on the quench, and isn't a prediction of a deposited film's stress.", "gpa": -7.1}, "thermal_conductivity": {"method": "Calculated by the harmonic theory of Allen and Feldman, in r²SCAN+rVV10 without spin, by our plane-wave PAW DFT code. That relaxed each cell's atoms again at its volume, to 0.003 eV/Å, and found its force constants by perturbation theory, at 500 eV and the k-point (¼, ¼, ¼). They were interpolated to 4×4×4 wavevectors. The long-ranged forces of the Born charges are left out in every cell, where the filled and empty levels at that k-point, which may be a defect's, lie within 0.5 eV, and the levels there are smeared by 0.05 eV. A mode's diffusivity sums its couplings to the others by the heat flux, and we gave that sum's delta function a Gaussian's standard deviation of 1.7 to 1.8 meV, which is four spacings of the lower half of the modes. The modes have Bose–Einstein statistics, and the structure is frozen at every temperature. Anharmonicity, the long free paths of sound waves, any electrons' heat and a film's interfaces are left out.", "known_error": "It failed its check, and can read far too low. For 17 films of silicon nitride, silicon and carbon at room temperature, it gave a median 0.7 of the measured value, and 0.4 to 1.0 for eight in ten. It told them apart no better than one constant does. Hydrogenated silicon came out at a third of the measured value, and a bulk diamond-like carbon at under a tenth. Three carbon films read 0.8 to 1.5 at room temperature, and 0.4 to 0.9 at 100 K.", "numerical_tests": "In tests on ten networks' cells, more k-points moved the value at 300 K by 1% or less, and the Born charges' forces by up to 3%. Twice the atoms raised silicon's by 11%. VASP's force constants, with our own sum, agreed within about 1% in one cell.", "cautions": ["Some of these results are doubtful; see the notes after them."], "at_300_k_w_per_m_k": 1.03, "its_standard_error_over_the_cells": 0.01, "by_cell_at_300_k_w_per_m_k": {"1": 1.04, "2": 1.05, "3": 0.984, "4": 1.06, "5": 0.999, "6": 1.04}, "thermal_diffusivity_at_300_k_mm2_per_s": 0.458, "by_temperature_w_per_m_k": {"100 K": 0.421, "150 K": 0.653, "200 K": 0.823, "250 K": 0.943, "300 K": 1.03, "400 K": 1.14, "500 K": 1.2, "600 K": 1.23}, "notes_on_the_results": {"cautions": ["In cell 1, halving or doubling the Gaussian changes the value at 300 K by 10%.", "In every cell, halving or doubling the Gaussian changes the value at 100 K by 18 to 24%."]}}, "minimum_thermal_conductivity": {"method": "Cahill and Pohl's formula, for comparison, with the speeds of sound from Voigt's averages of VASP's r²SCAN+rVV10 elastic constants. For those a learned potential proposed how the ions follow a strain.", "known_error": "For 17 films, the value at 300 K was a median 0.75 of the measured one, and 0.55 to 1.5 for eight in ten. It told them apart no better than one constant does.", "longitudinal_and_transverse_speeds_km_per_s": [10.3, 6.37], "at_300_k_w_per_m_k": 1.7, "at_high_temperature_w_per_m_k": 2.6}, "thermodynamics": {"method": "Our harmonic sums over the same r²SCAN+rVV10 modes of our DFT code, at constant volume.", "known_error": "They weren't checked against measurements. They leave out anharmonicity, expansion, the glass transition and the configurational entropy.", "heat_capacity_j_per_g_k": {"100 K": 0.223, "150 K": 0.445, "200 K": 0.661, "250 K": 0.85, "300 K": 1.01, "400 K": 1.23, "500 K": 1.38, "600 K": 1.47}, "vibrational_entropy_at_300_k_j_per_k_and_mole_of_atoms": 10.4, "zero_point_energy_mev_per_atom": 104.0}, "vibrations": {"method": "Our sums over the same harmonic r²SCAN+rVV10 modes and Allen–Feldman diffusivities of our DFT code, with the cells pooled. A participation ratio is 1 where all atoms share a mode's energy equally.", "known_error": "They weren't checked against measurements. In four cells of various glasses, VASP's wavenumbers agreed within about 5 cm⁻¹ (root mean square). So small a cell describes the lowest band poorly, and overstates a localised mode's participation ratio.", "columns": ["per cent of the modes", "their mean diffusivity in mm²/s", "per cent of the conductivity at 300 K", "their mean participation ratio at Γ"], "by_wavenumber_per_cm": {"0 to 100": [0.7, 3.279, 9.2, 0.08], "100 to 200": [6.8, 0.958, 23.3, 0.23], "200 to 300": [11.3, 0.628, 23.7, 0.32], "300 to 400": [12.9, 0.498, 19.2, 0.4], "400 to 500": [13.3, 0.347, 12.0, 0.42], "500 to 600": [12.3, 0.227, 6.1, 0.39], "600 to 700": [11.8, 0.17, 3.6, 0.33], "700 to 800": [10.5, 0.118, 1.8, 0.28], "800 to 900": [9.4, 0.078, 0.8, 0.19], "900 to 1000": [5.7, 0.049, 0.2, 0.13], "1000 to 1100": [3.3, 0.022, 0.0, 0.07], "1100 to 1200": [1.3, 0.01, 0.0, 0.04], "1200 to 1300": [0.8, 0.009, 0.0, 0.03], "1300 to 1400": [0.1, 0.001, 0.0, 0.03], "1400 to 1500": [0.1, 0.0, 0.0, 0.02]}}, "run_times": ["r²SCAN+rVV10 relaxation, perturbation theory and Allen–Feldman sums in our DFT code, 6 runs (100 atoms): 251 to 399 s each on 16 vCPUs (AMD EPYC)."]}